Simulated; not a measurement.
{"material": "amorphous La₅₃Ti₃₃Si₁₄ oxide", "nominal_atomic_percent": {"La": 19.38, "O": 63.44, "Si": 5.12, "Ti": 12.07}, "how_its_cells_were_made": "The learned potential PET-MAD-S 1.6 cooled 6 melts of about 99 atoms (starting temperature 3500 to 4000 K) at 77 to 89 K/ps, with its pressure corrected to DFT's, to 45% of their starting temperature, and then to 300 K in a few ps. VASP, in r²SCAN+rVV10 without spin, then relaxed each glass's atoms and volume at 0 K. Springs kept the hot anions from pairing. So fast a quench leaves more disorder than a real glass has, and the composition may really crystallise or unmix.", "cell": "Number 2 of 6. One cell's values scatter about the glass's.", "atoms_in_the_cell": {"La": 18, "O": 61, "Si": 5, "Ti": 12}, "structure": {"method": "A learned potential's quench, last relaxed in r²SCAN+rVV10 by our DFT code.", "cubic_cell_side_angstrom": 11.016, "positions_angstrom": {"La": [[8.62, 10.79, 6.0], [6.94, 6.61, 6.08], [9.63, 0.97, 9.49], [3.61, 0.46, 9.9], [5.97, 4.74, 2.12], [3.4, 2.25, 2.58], [0.38, 9.66, 0.67], [10.57, 7.44, 6.51], [2.92, 6.89, 1.33], [9.13, 8.16, 3.28], [3.72, 4.11, 9.52], [9.08, 8.11, 9.48], [9.34, 4.55, 8.35], [7.1, 10.1, 1.0], [9.7, 1.46, 2.58], [4.24, 0.9, 6.32], [3.48, 7.96, 6.97], [0.53, 2.35, 6.21]], "O": [[7.98, 5.97, 10.21], [1.04, 6.2, 3.1], [2.09, 4.21, 4.76], [2.75, 9.38, 4.89], [4.33, 9.08, 2.26], [1.66, 6.79, 5.67], [6.89, 9.09, 3.18], [2.53, 2.4, 10.78], [1.0, 10.91, 9.28], [1.4, 8.64, 7.78], [7.42, 10.0, 7.94], [5.85, 4.82, 8.72], [9.54, 10.23, 2.28], [1.55, 7.59, 10.57], [1.64, 4.99, 10.76], [5.8, 10.73, 10.13], [8.62, 8.56, 5.48], [7.55, 4.3, 6.81], [10.88, 0.63, 4.52], [9.78, 7.38, 0.81], [4.37, 10.1, 7.97], [3.86, 5.58, 6.3], [1.07, 3.24, 2.09], [1.54, 8.46, 2.32], [1.49, 0.05, 6.68], [4.36, 0.53, 1.36], [8.6, 6.73, 7.64], [6.79, 8.32, 10.28], [9.67, 1.67, 7.24], [2.52, 1.38, 4.76], [2.31, 5.99, 8.46], [2.17, 10.96, 2.64], [7.62, 2.67, 9.1], [3.61, 4.73, 2.58], [9.75, 4.88, 2.43], [10.39, 3.62, 4.41], [7.9, 1.28, 0.68], [7.88, 3.98, 0.79], [5.19, 10.9, 4.53], [5.33, 3.05, 0.34], [10.76, 6.32, 9.16], [9.03, 5.99, 4.74], [7.77, 3.72, 3.93], [0.18, 4.82, 6.83], [9.19, 10.04, 10.61], [3.55, 7.15, 3.78], [2.78, 9.83, 0.3], [4.84, 2.27, 8.28], [5.54, 2.63, 3.49], [10.21, 9.86, 7.68], [5.53, 7.53, 8.3], [4.92, 6.07, 10.98], [7.85, 1.17, 4.1], [5.41, 8.31, 5.56], [5.61, 5.47, 4.29], [6.33, 2.2, 5.99], [2.4, 3.37, 7.44], [7.59, 6.48, 2.03], [10.67, 3.2, 9.86], [0.22, 8.88, 4.61], [0.04, 1.28, 0.58]], "Si": [[0.81, 10.14, 7.86], [6.84, 2.39, 4.42], [9.14, 4.61, 3.94], [1.24, 6.25, 9.74], [3.39, 10.28, 1.73]], "Ti": [[6.0, 9.46, 8.81], [6.43, 3.26, 7.76], [7.04, 2.68, 10.92], [2.03, 5.01, 6.74], [0.84, 4.5, 3.41], [1.54, 10.83, 4.53], [5.27, 9.21, 4.0], [0.85, 2.92, 0.17], [1.7, 7.93, 4.09], [6.18, 6.49, 9.75], [3.83, 5.49, 4.39], [8.81, 5.86, 0.95]]}}, "density": {"method": "The volume that VASP's r²SCAN+rVV10 gave after the learned potential's quench.", "known_error": "It was 4% from the measured density (root mean square) in 45 oxide glasses and dense films.", "g_per_cm3": 5.21}, "thermal_conductivity": {"method": "Calculated by the harmonic theory of Allen and Feldman, in r²SCAN+rVV10 without spin, by our plane-wave PAW DFT code. That relaxed the cell's atoms again at its volume, to 0.003 eV/Å, and found its force constants by perturbation theory, at 500 eV and Γ. They were interpolated to 4×4×4 wavevectors, with the long-ranged forces of the Born charges. A mode's diffusivity sums its couplings to the others by the heat flux, and we gave that sum's delta function a Gaussian's standard deviation of 1.1 meV, which is four spacings of the lower half of the modes. The modes have Bose–Einstein statistics, and the structure is frozen at every temperature. Anharmonicity, the long free paths of sound waves, any electrons' heat and a film's interfaces are left out.", "known_error": "It usually reads low, and it failed its check on films. For about 55 bulk oxide glasses at room temperature, it gave a median 0.8 of the measured value, and 0.65 to 1.1 for eight in ten. About a quarter of those were measured as diffusivities, which we multiplied by our own heat capacities. For 19 oxide and nitride films the median was 0.8 too, but that range was 0.5 to 1.6, and it predicted the changes between one laboratory's films no better than assuming none. In–Zn and In–Ga–Zn oxides read 0.45 to 0.75, and no oxide of Hf or Zr could be checked. Other temperatures are nearly unchecked, and the cold values can be much lower still, as Si₃N₄'s was at 100 K.", "at_300_k_w_per_m_k": 0.73, "along_x_y_and_z_at_300_k_w_per_m_k": [0.699, 0.72, 0.772], "by_temperature_w_per_m_k": {"100 K": 0.383, "150 K": 0.517, "200 K": 0.613, "250 K": 0.681, "300 K": 0.73, "400 K": 0.793, "500 K": 0.828, "600 K": 0.849}}, "dielectric_response": {"method": "Perturbation theory in r²SCAN+rVV10 by our DFT code, on a shifted 2×2×2 mesh, with the ions' part from the harmonic modes at Γ. One soft mode can dominate that part in a cell.", "known_error": "These weren't themselves checked against measurements. In 356 oxide cells both constants were a median 2% above those of a method in VASP, whose static constant erred by about 25% against measured oxides. That one was 1.6 to 1.8 times too high for five of nine films with much La or Zr, and only 0.4 to 0.6 of the four highest measured constants, those of Nb₂O₅, SrTa₂O₆, LaLuO₃ and a bismuth borate.", "electronic_dielectric_constant": 4.22, "static_dielectric_constant": 22.4, "mean_born_charges_e": {"La": 4.24, "O": -2.4, "Si": 3.39, "Ti": 4.4}}, "run_times": ["r²SCAN+rVV10 relaxation, perturbation theory with a field and Allen–Feldman sums in our DFT code (96 atoms): 498 s on 16 vCPUs (AMD EPYC)."]}